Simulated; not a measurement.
{"formula": "C13H13NO4", "space_group": "P-1", "property": "orbital make-up of the electronic states", "method": {"name": "r²SCAN+rVV10, with Löwdin's projections of the states", "program": "our DFT code", "known_error": "In our tests on 61 crystals, our DFT code and VASP agreed within 0.05 eV on a centre and 1 point on a share nine times in ten, but another choice of orbitals often changes a share by 10 to 60% of itself, and typically moves a centre by 0.1 eV, or by 0.3 for an early metal's d and 0.7 for a metal's p."}, "notes": ["Our DFT code projects the states on free atoms' orbitals, made orthogonal by Löwdin's method, and our own script averages over energy, so counts and shares are approximate.", "A shell's centre is the mean energy of the middle 80% of its filled states, over all its element's atoms, and its marks are the means around their 10% and 90% points. Its count includes its share of the bonds, so a formally empty shell has one too.", "Energies are from the valence-band top, and states are counted down to −12 eV. A shell may have gaps between its marks, so its centre is a mean and needn't be a level. Weight in a distant band can pull a mark far out, and the centre too.", "The shares of the highest filled and the lowest empty state are means over any states that are degenerate with them. Those within 0.3 eV can differ, since a flatter band nearby can outweigh that state.", "The rest of the states lies in shells that aren't named, such as most elements' outer s, or in no orbital, as between the atoms.", "The remaining notes are on the crystal's structure and ground state.", "In a crystal of molecules, the gap in r²SCAN+rVV10 was typically 35 to 45% narrower than by G₀W₀ in our tests."], "caution": "Some of these results are doubtful; see the notes after them.", "structure": {"cell": {"a": 6.839, "b": 7.067, "c": 11.562, "alpha": 85.63, "beta": 78.61, "gamma": 83.3}, "sites": [["C", "2i", 0.0423, 0.3376, 0.1759], ["C", "2i", 0.0787, 0.84, 0.3522], ["C", "2i", 0.0755, 0.3243, 0.2905], ["C", "2i", 0.2095, 0.7601, 0.1567], ["C", "2i", 0.1915, 0.2667, 0.0839], ["C", "2i", 0.251, 0.7567, 0.3883], ["C", "2i", 0.2578, 0.2385, 0.3163], ["C", "2i", 0.3834, 0.674, 0.1886], ["C", "2i", 0.3744, 0.1857, 0.1085], ["C", "2i", 0.4081, 0.6722, 0.306], ["C", "2i", 0.3973, 0.9275, 0.7497], ["C", "2i", 0.4098, 0.1685, 0.2242], ["C", "2i", 0.4021, 0.4174, 0.6598], ["H", "2i", 0.039, 0.6215, 0.6375], ["H", "2i", 0.0506, 0.0936, 0.5896], ["H", "2i", 0.0989, 0.5982, 0.8452], ["H", "2i", 0.0699, 0.0891, 0.7875], ["H", "2i", 0.1799, 0.7673, 0.0678], ["H", "2i", 0.2259, 0.1755, 0.9267], ["H", "2i", 0.2648, 0.7626, 0.4797], ["H", "2i", 0.2737, 0.371, 0.7231], ["H", "2i", 0.3894, 0.3817, 0.5718], ["H", "2i", 0.4195, 0.1506, 0.4262], ["H", "2i", 0.3935, 0.5728, 0.6623], ["H", "2i", 0.5011, 0.6084, 0.1224], ["H", "2i", 0.4924, 0.1311, 0.0385], ["O", "2i", 0.1504, 0.2812, 0.9728], ["O", "2i", 0.2819, 0.2215, 0.4295], ["O", "2i", 0.2662, 0.9948, 0.8348], ["O", "2i", 0.3707, 0.9389, 0.6441], ["N", "2i", 0.0626, 0.8407, 0.2386]], "relaxed_in": "r²SCAN+rVV10", "starting_structure": "a measured one from the Crystallography Open Database"}, "values": {"filled_shells": {"C 2p": {"electrons_per_atom": 2.7, "centre_eV": -5.48, "lower_mark_eV": -9.6, "upper_mark_eV": -1.8}, "H 1s": {"electrons_per_atom": 0.6, "centre_eV": -6.56, "lower_mark_eV": -10.5, "upper_mark_eV": -3.9}, "O 2p": {"electrons_per_atom": 4.7, "centre_eV": -4.24, "lower_mark_eV": -8.7, "upper_mark_eV": -1.3}, "N 2p": {"electrons_per_atom": 3.0, "centre_eV": -6.7, "lower_mark_eV": -10.2, "upper_mark_eV": -2.7}}, "shares_within_0.3_eV_of_the_valence_band_top_percent": {"C 2p": 63, "O 2p": 35, "the rest": 2}, "shares_within_0.3_eV_of_the_conduction_band_bottom_percent": {"C 2p": 70, "N 2p": 20, "H 1s": 4, "O 2p": 3, "the rest": 4}, "shares_of_the_highest_filled_state_percent": {"C 2p": 62, "O 2p": 36, "the rest": 2}, "shares_of_the_lowest_empty_state_percent": {"C 2p": 70, "N 2p": 18, "O 2p": 4, "H 1s": 4, "the rest": 4}}, "ground_state": {"method": "r²SCAN+rVV10", "program": "our DFT code", "energy_above_hull_meV_per_atom": 172, "magnetic_order": "none"}, "notes_on_the_results": {"notes": ["What a shell has below the lowest energy that is counted, as in the 2s bands of N, O and F, is left out, so its count can be short. That limit may run through a band here, so the marks and centres of H 1s and N 2p may depend on it.", "The remaining notes are on the crystal's structure and ground state.", "Its volume ends 8% smaller than in the measured structure from which it began. The calculation leaves out thermal and zero-point expansion."]}, "run_times": {"this_property": ["Our DFT code, r²SCAN+rVV10 single point with density of states (62 atoms, 48 k-points, 360-point k-mesh for the density of states): 2.6 min on 16 vCPUs (Intel Xeon)."]}}